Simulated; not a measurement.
{"formula": "Zr3IBr7", "space_group": "P3m1", "property": "magnetic ground state among collinear orders", "method": {"name": "r²SCAN+rVV10", "program": "dft", "known_error": "On insulators without a U in our tests, it told rightly whether a magnet has a net moment or is an antiferromagnet in 124 of 135, missed measured ordered moments by 0.4 μB on average, and gave an order to 9 of 22 that really have none. Its competing phases and elements may have used any of our builds. Put on one zero, their energies agreed within 0.13 meV per atom in nine of ten, but about one magnetic run in fifty ended in another state."}, "notes": ["The moments are spins alone, and a site's is that within a sphere whose radius is about 0.4 of its atom's shortest bond.", "The values with spin–orbit coupling rest on a further run, with no atom moved and the spins started along c. All the others leave it out.", "Without a U, the gap in r²SCAN+rVV10 of a compound with moments on an open d shell can be several times too narrow."], "caution": "Some of these results are doubtful; see the notes after them.", "structure": {"cell": {"a": 7.44, "c": 6.909}, "sites": [["Zr", "3d", 0.1436, 0.8564, 0], ["I", "1a", 0, 0, 0.3224], ["Br", "1b", "1/3", "2/3", 0.7785], ["Br", "3d", 0.5011, 0.4989, 0.2122], ["Br", "3d", 0.8296, 0.1704, 0.7523]], "relaxed_in": "r²SCAN+rVV10", "starting_structure": "a calculated one from the Alexandria database"}, "values": {"magnetic_order": "ferromagnetic", "kind_of_order_is_decided_in_this_method": false, "net_moment_μB_per_formula_unit": 2.0, "magnetisation_T": 0.07, "site_moments_μB": {"Zr": 0.37}, "with_spin_orbit": {"sizes_of_spin_moments_μB": {"Zr": 0.37}, "net_spin_moment_μB_per_formula_unit": 2.0}, "without_it_on_the_same_k_points": {"sizes_of_spin_moments_μB": {"Zr": 0.37}, "net_spin_moment_μB_per_formula_unit": 2.0}, "list_of_orders": [{"order": "spins opposed in 2/3 of the Zr–Zr pairs at 4.24 Å and all at 6.91 Å", "energy_meV_per_magnetic_atom": -0.3}, {"order": "spins opposed in none of the Zr–Zr pairs at 4.24 Å and all at 6.91 Å", "energy_meV_per_magnetic_atom": -0.2}, {"order": "spins opposed in 2/3 of the Zr–Zr pairs at 4.24 Å and none at 6.91 Å", "energy_meV_per_magnetic_atom": -0.1}, {"order": "parallel spins", "energy_meV_per_magnetic_atom": 0}]}, "ground_state": {"method": "r²SCAN+rVV10", "program": "dft", "energy_above_hull_meV_per_atom": 0}, "notes_on_the_results": {"notes": ["By their coarse meshes of k-points, the list's energies can be several meV off.", "The lowest orders that were compared lie within 1 meV per magnetic atom of each other, so in this method the crystal would order only below about 10 K, if at all, unless other pairs of spins couple more strongly.", "The magnetic order is undecided, since the lowest states are too close to rank with confidence. One of them has opposed spins and no net moment, and the values are for another.", "No state is clearly lower than this one, of those found from 15 collinear starts. The list's distances and energies, per Zr, are from rougher runs with fewer k-points, on the structure relaxed from parallel spins. With the two compared states relaxed and with the full k-points, the best other state lies 0.3 meV per Zr lower. That is so slight that parallel spins are shown by convention. The gap depends on the order: in r²SCAN+rVV10 and on the same k-points, another state, with opposed spins and no net moment, has a gap that is 0.16 eV wider. The list leaves out the state without moments, which lies at +192."]}}